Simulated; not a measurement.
{"formula": "AgIn8Bi2", "space_group": "C2/m", "property": "optical response and colour of a metal", "method": {"name": "r²SCAN", "program": "dft", "known_error": "In our tests on 21 metals, its reflectance near 633 nm missed the measured one by 4 percentage points in the median, but by 19 to 28 in copper, TiN and AuAl₂, and in an earlier test by 38 in VN."}, "notes": ["The spectrum is that of independent particles, without local fields or spin–orbit coupling. The free electrons' damping isn't calculated, but taken as 0.1 eV. The transitions between bands are smeared by 0.1 eV, and their lifetimes, which would smooth peaks and dips, are left out.", "A reflectance is a flat surface's at normal incidence, and the colour is that of its mirror reflection in daylight. They and ε are means over polarisations. The film is free-standing and has that mean ε, and the sunlight is AM1.5G. The sphere is far smaller than the wavelength, and a value for a range is a mean over photon energy.", "The lowest plasmon is taken as the first energy at which ε₁ rises through zero with an ε₂ under 2, or under 5 if that zero is sharp. The strongest peak of energy loss can lie far higher. Over 8 eV ε₁ often grazes zero, so the plasmon can be many eV wide, and another zero could have counted. Its energy hasn't been tested against measurement."], "caution": "The crystal's structure or ground state is in some doubt; see the notes after the results.", "values": {"unscreened_plasma_energy_of_free_electrons_eV": 5.51, "least_unscreened_plasma_energy_over_polarisations_eV": 5.05, "polarisation_of_plasmon_and_onset": "in the direction in which the crystal conducts best", "lowest_plasmon_eV": 11.1, "interband_onset_eV": null, "reflectance_percent": {"450 nm": 80, "550 nm": 80, "633 nm": 80, "650 nm": 80}, "permittivity_at_633_nm": {"ε1": -30, "ε2": 26}, "interband_ε2": {"0.5 eV": 164, "0.75 eV": 115, "1 eV": 73, "1.25 eV": 52, "1.5 eV": 44, "2 eV": 25, "3 eV": 8.6, "5 eV": 2.2}, "plasmonic_quality_−ε1/ε2_at_633_nm": 1.1, "colour_CIELAB": {"L*": 92, "a*": 0, "b*": 0, "C*": 0}, "sunlight_absorbed_by_an_opaque_piece_percent": 19, "daylight_through_a_10_nm_film_percent": 14, "width_of_hyperbolic_range_eV": 0.0, "absorption_of_a_small_sphere_in_water_um2_per_um3": {"400 to 700 nm": 7.3, "700 to 1350 nm": 2.0}, "mean_interband_ε2_from_800_to_2500_nm": 84}, "structure": {"cell": {"a": 18.318, "b": 4.336, "c": 7.724, "beta": 98.72}, "sites": [["Ag", "2a", 0, 0, 0], ["In", "4i", 0.0825, 0, 0.4804], ["In", "4i", 0.1523, 0, 0.9748], ["In", "4i", 0.3353, 0, 0.7136], ["In", "4i", 0.4786, 0, 0.2344], ["Bi", "4i", 0.2994, 0, 0.279]], "relaxed_in": "r²SCAN", "starting_structure": "a calculated one from the Alexandria database"}, "ground_state": {"method": "r²SCAN", "program": "dft", "energy_above_hull_meV_per_atom": 78, "magnetic_order": "none"}, "notes_on_the_results": {"notes": ["The free electrons' plasma energy is 5.51 eV (6.1 along b, 5.4 nearly perpendicular to the ab plane and 5.1 at 5° from a). The plasmon is given for light polarised in the direction in which the crystal conducts best. With the transitions between bands, the lowest plasmon lies at 11.10 eV, where that polarisation's ε₁ rises through zero and ε₂, with the free electrons' part, is 0.35.", "For light polarised in the direction in which the crystal conducts best, the ε₂ of the transitions between bands is already over 1 at 0.3 eV, the lowest energy that is looked at, so no onset is given. A clear window, in which it stays under 1 just above the plasmon, is looked for only where the plasmon lies under 5 eV.", "At 633 nm, depending on the polarisation, the reflectance runs from 77 to 83%, a contrast of 6 points.", "The absorption of a small sphere of it in water has no strong, clear peak between 0.5 and 5 eV, but rises to 136 μm² per μm³ by 5 eV. The sphere's plasmon needs ε₁ near −3.5 and a small ε₂.", "The remaining notes are on the crystal's structure and ground state.", "The crystal's relaxation moved far from the starting structure.", "Started from a learned potential's guess instead, DFT relaxes the crystal into another form, with space group C2/m and 28.26 Å³ per atom, which is 10 meV per atom lower, and which the energy above the hull doesn't count."]}, "run_times": {"this_property": ["r²SCAN single point with independent-particle optics (11 atoms, 200 k-points, 100-point k-mesh for the optics, 162 bands, k·p interpolation between the k-points): 35 s on 16 vCPUs (AMD EPYC)."]}}